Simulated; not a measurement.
{"formula": "LaYGeS", "space_group": "R3m", "property": "relaxed structure and formation energy", "method": {"name": "r²SCAN+rVV10", "program": "dft"}, "notes": ["A learned potential took the relaxation's first steps, and DFT finished it. No distortion of lower symmetry was looked for, except any that an order of spins or orbitals brings, so the crystal may be unstable against one.", "The hull is built from a list of measured and predicted phases of these elements, in the same method. Most of those were relaxed by a learned potential and then loosely by DFT, which in a few left the potential's cell as it was.", "In our tests the cohesive energies of 22 transition metals missed by 0.4 eV per atom on average, and a compound carries its elements' errors in proportion.", "The states at the Fermi level are averaged over about 0.1 eV.", "Our list of phases has no other structure of this formula, so none was compared."], "values": {"formation_energy_eV_per_atom": -1.704, "energy_above_hull_meV_per_atom": 58, "cohesive_energy_eV_per_atom": 5.63, "band_gap_eV": 0.0, "states_at_fermi_level_per_eV_per_atom": 0.21, "unenhanced_sommerfeld_coefficient_mJ_per_K2_per_mol_of_atoms": 0.51, "density_g_per_cm3": 5.37, "volume_Å3_per_atom": 25.72, "magnetic_order": "none", "dimensions_of_bonding": 3, "is_polar": true, "nearest_neighbours_Å": {"Y–Ge": 2.9, "Y–S": 2.9, "La–Ge": 2.99}, "neighbours": {"La": "3 Ge at 2.99 Å and 3 S at 3.02 Å", "Y": "3 Ge at 2.90 Å and 3 S at 2.90 Å", "Ge": "3 Y at 2.90 Å and 3 La at 2.99 Å", "S": "3 Y at 2.90 Å and 3 La at 3.02 Å [SY₃La₃ octahedron]"}, "lowest_mixture_of_other_formulas": [{"formula": "La3GeS2", "space_group": "Immm", "share_of_atoms": 0.5, "formation_energy_eV_per_atom": -2.019, "structure_is_by_analogy": true}, {"formula": "Y2GeS", "space_group": "I4_1/amd", "share_of_atoms": 0.333, "formation_energy_eV_per_atom": -1.754, "structure_is_from": "Alexandria"}, {"formula": "YGe", "space_group": "Cmcm", "share_of_atoms": 0.167, "formation_energy_eV_per_atom": -1.006, "structure_is_from": "the Materials Project"}], "energy_above_that_mixture_meV_per_atom": 58}, "structure": {"cell": {"a": 4.177, "c": 20.433}, "sites": [["La", "3a", 0, 0, 0], ["Y", "3a", 0, 0, 0.5013], ["Ge", "3a", 0, 0, 0.2466], ["S", "3a", 0, 0, 0.7559]], "relaxed_in": "r²SCAN+rVV10", "before_relaxation": {"source": "a calculated one from the Alexandria database", "space_group": "R3m", "cell": {"a": 4.186, "c": 20.506}, "sites": [["La", "3a", 0, 0, 0], ["Y", "3a", 0, 0, 0.5], ["Ge", "3a", 0, 0, 0.2459], ["S", "3a", 0, 0, 0.7547]]}}, "notes_on_the_results": {"notes": ["Through its 3 S, La shares edges with 3 Y, and corners with 6 La (La–S–La 87°) and 3 Y. Through its 3 S, Y shares edges with 3 La, and corners with 3 La and 6 Y (Y–S–Y 92°). That count leaves out Ge.", "The formation energy is relative to double hcp La, hcp Y (ferromagnetic in r²SCAN+rVV10, unlike the real metal; the moments lower that metal by about 40 meV per Y atom), diamond Ge and orthorhombic S₈.", "No lower state came from starting with parallel spins.", "It has no gap, as the valence and conduction bands overlap, by at least 0.49 eV."], "on_the_method": {"known_error": "On compounds with a large volume per atom in our tests, it missed measured formation enthalpies by 0.06 eV per atom and volumes by 1.7% on average. Its competing phases and elements may have used any of our builds. Put on one zero, their energies agreed within 0.13 meV per atom in nine of ten, but about one magnetic run in fifty ended in another state."}}, "run_times": {"relaxation_and_ground_state": ["The learned potential PET-MAD, first guess at the structure, which DFT may not use (4 atoms): 17 s on 4 vCPUs (AMD EPYC).", "r²SCAN+rVV10 single point, 4 runs (4 atoms): from 7 s (338 k-points, light settings) to 11 s (338 k-points, spin-polarised, light settings) on 4 vCPUs (AMD EPYC), summing to 36 s.", "r²SCAN+rVV10 relaxation (4 atoms, 392 k-points, 6 steps): 20 s on 4 vCPUs (AMD EPYC).", "r²SCAN+rVV10 relaxation (4 atoms, 2,048 k-points, 5 steps): 18 s on 16 vCPUs (AMD EPYC).", "r²SCAN+rVV10 single point with band energies, 3 runs (4 atoms, 500 k-points): from 7 s (bands at 11 k-points) to 15 s (bands at 213 k-points) on 4 vCPUs (AMD EPYC), summing to 31 s.", "r²SCAN+rVV10 single point with band energies (4 atoms, 500 k-points, bands at 665 k-points): 11 s on 16 vCPUs (AMD EPYC).", "Together these used 15 vCPU-minutes."]}}